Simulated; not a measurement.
{"formula": "Ta5AlGe2", "space_group": "I4/mcm", "property": "relaxed structure and formation energy", "method": {"name": "r²SCAN", "program": "our DFT code", "known_error": "On alloys and other crystals with few anions or none in our tests, it missed measured formation enthalpies by 0.05 eV per atom and volumes by 1.5% on average. Its competing phases and elements may have used any of our builds. Put on one zero, their energies agreed within 0.13 meV per atom in nine of ten, but about one magnetic run in fifty ended in another state."}, "notes": ["A learned potential took the relaxation's first steps, and DFT finished it. No distortion of lower symmetry was looked for, except any that an order of spins or orbitals brings, so the crystal may be unstable against one.", "The values with spin–orbit coupling rest on a further run, with no atom moved. All the others leave it out. In our tests on six compounds, our DFT code and VASP differed by 0.01 eV per atom on average in the coupling's effect on the formation energy.", "The hull is built from a list of measured and predicted phases of these elements, in the same method. Most of those were relaxed by a learned potential and then loosely by DFT, which in a few left the potential's cell as it was.", "In our tests the cohesive energies of 22 transition metals missed by 0.4 eV per atom on average, and a compound carries its elements' errors in proportion.", "The states at the Fermi level are averaged over about 0.1 eV.", "A label such as Ta1 counts that element's sites, in the structure's order.", "The formation energy is relative to bcc Ta, fcc Al and diamond Ge.", "Our list of phases has no other structure of this formula, so none was compared."], "structure": {"cell": {"a": 6.665, "c": 12.024}, "sites": [["Ta", "4c", 0, 0, 0], ["Ta", "16l", 0.1626, 0.6626, 0.1526], ["Al", "4a", 0, 0, 0.25], ["Ge", "8h", 0.3653, 0.8653, 0]], "relaxed_in": "r²SCAN", "before_relaxation": {"source": "a guess, made by putting other elements into another crystal's structure, and relaxing or resizing it with learned potentials", "space_group": "I4/mcm", "cell": {"a": 6.682, "c": 11.974}, "sites": [["Ta", "4c", 0, 0, 0], ["Ta", "16l", 0.1619, 0.6619, 0.1534], ["Al", "4a", 0, 0, 0.25], ["Ge", "8h", 0.3643, 0.8643, 0]]}}, "values": {"formation_energy_eV_per_atom": -0.41, "energy_above_hull_meV_per_atom": 0, "cohesive_energy_eV_per_atom": 6.8, "band_gap_eV": 0.0, "states_at_fermi_level_per_eV_per_atom": 0.18, "unenhanced_sommerfeld_coefficient_mJ_per_K2_per_mol_of_atoms": 0.42, "density_g_per_cm3": 13.39, "volume_Å3_per_atom": 16.69, "magnetic_order": "none", "formation_energy_with_spin_orbit_eV_per_atom": -0.426, "band_gap_with_spin_orbit_eV": 0.0, "states_at_fermi_level_with_spin_orbit_per_eV_per_atom": 0.11, "dimensions_of_bonding": 3, "is_polar": false, "nearest_neighbours_Å": {"Ge–Ge": 2.54, "Ta–Ge": 2.6, "Ta–Al": 2.76}, "neighbours": {"Ta1": "4 Ge at 2.60 Å, 2 Al at 3.01 Å and 8 Ta at 3.10 Å", "Ta2": "3 Ge (1 at 2.65 and 2 at 2.71 Å), 2 Al at 2.76 Å and 10 Ta at 2.86 to 3.53 Å", "Al": "10 Ta (8 at 2.76 and 2 at 3.01 Å)", "Ge": "1 Ge at 2.54 Å and 8 Ta (2 at 2.60, 2 at 2.65 and 4 at 2.71 Å)"}, "shortest_distances_of_other_pairs_Å": {"Al–Ge": 3.97}, "lowest_mixture_of_other_formulas": [{"formula": "Ta5Ge3", "space_group": "I4/mcm", "share_of_atoms": 0.667, "formation_energy_eV_per_atom": -0.418, "structure_is_from": "our own calculations"}, {"formula": "Ta2Al", "space_group": "P4_2/mnm", "share_of_atoms": 0.3, "formation_energy_eV_per_atom": -0.302, "structure_is_from": "the Materials Project"}, {"formula": "TaAl3", "space_group": "I4/mmm", "share_of_atoms": 0.033, "formation_energy_eV_per_atom": -0.369, "structure_is_from": "the Materials Project"}], "energy_above_that_mixture_meV_per_atom": -28}, "notes_on_the_results": {"notes": ["The relaxed crystal is itself among the listed phases, one built by analogy with a form of Ta₅AlB₂.", "No lower state came from starting with parallel spins.", "It has no gap, as the valence and conduction bands overlap, by at least 0.46 eV.", "With spin–orbit coupling it has no gap, as the valence and conduction bands overlap by at least 0.23 eV. Without it there is none, as they overlap by at least 0.46 eV. The two overlaps come from different k-points, so a change in them needn't all be the coupling's."]}, "run_times": {"relaxation_and_ground_state": ["The learned potential PET-MAD, first guess at the structure, which DFT may not use (16 atoms): 10 s on 4 vCPUs (Intel Xeon).", "Our DFT code, r²SCAN single point, 5 runs (16 atoms): from 10 s (147 k-points, light settings) to 22 s (392 k-points) on 4 vCPUs, summing to 75 s.", "Our DFT code, r²SCAN relaxation, 2 runs (16 atoms): 10 s (392 k-points, 4 steps) and 11 s (144 k-points, 6 steps) on 16 vCPUs (AMD EPYC).", "Our DFT code, r²SCAN single point with band energies, 4 runs (16 atoms, 200 k-points): from 9 s (bands at 32 k-points) to 27 s (bands at 302 k-points) on 16 vCPUs (AMD EPYC), summing to 60 s.", "Our DFT code, r²SCAN single point with density of states (16 atoms, 75 k-points, 600-point k-mesh for the density of states): 9 s on 16 vCPUs (AMD EPYC).", "Our DFT code, r²SCAN+SOC single point with density of states (16 atoms, 75 k-points, 600-point k-mesh for the density of states): 1.9 min on 16 vCPUs (AMD EPYC).", "Our DFT code, r²SCAN+SOC single point with band energies (16 atoms, 75 k-points, bands at 11 k-points): 14 s on 16 vCPUs (AMD EPYC).", "Together these used 63 vCPU-minutes."]}}